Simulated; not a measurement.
{"formula": "HfZrTiNiPd3As4", "space_group": "Pm", "property": "electric field gradients and quadrupole couplings", "method": {"name": "r²SCAN", "program": "our DFT code", "known_error": "In our tests on 74 crystals, 83 quadrupole couplings of various elements lay typically 10% from the measured ones, and within 25% four times in five, though small ones can be far off."}, "notes": ["The gradients are for atoms at rest. Vzz is the tensor's principal value of largest size. A coupling is the size of eQVzz/h, for the isotope's tabulated quadrupole moment Q (Stone, IAEA, INDC(NDS)-0833, 2021). A site's number counts its element's sites in the structure's order.", "Spin–orbit coupling is left out, which can move the gradients at and beside Hf. In our tests it moved some heavy elements' by next to nothing, and Bi's in Bi₂Se₃ by over half.", "The gradient at Ni is less sure than the known error says. In our repeats of gradients over 0.3 × 10²¹ V/m² that passed our other checks, our DFT code's and VASP's sizes differed by over a quarter at 17 of 48 sites of Ni and 12 of 44 of Ir, against 4% of all others."], "caution": "Some of these results are doubtful; see the notes after them.", "structure": {"cell": {"a": 6.449, "b": 3.822, "c": 7.615, "beta": 91.95}, "sites": [["Hf", "1a", 0, 0, 0], ["Zr", "1b", 0.0774, 0.5, 0.3771], ["Ti", "1b", 0.5736, 0.5, 0.4987], ["Ni", "1a", 0.3888, 0, 0.2498], ["Pd", "1a", 0.9009, 0, 0.6303], ["Pd", "1b", 0.1806, 0.5, 0.7578], ["Pd", "1b", 0.6833, 0.5, 0.1157], ["As", "1a", 0.3163, 0, 0.5591], ["As", "1a", 0.7701, 0, 0.3165], ["As", "1b", 0.293, 0.5, 0.0765], ["As", "1b", 0.7514, 0.5, 0.8003]], "relaxed_in": "r²SCAN", "starting_structure": "a calculated one from the Open Quantum Materials Database"}, "values": {"sites": {"Hf": {"Vzz_1e21_V_per_m2": 11.0, "asymmetry": 0.97, "isotope": "177Hf", "quadrupole_coupling_size_MHz": 897, "highest_NQR_line_MHz": 173}, "Zr": {"Vzz_1e21_V_per_m2": -2.67, "asymmetry": 0.02, "isotope": "91Zr", "quadrupole_coupling_size_MHz": 11.4, "highest_NQR_line_MHz": 3.41}, "Ti": {"Vzz_1e21_V_per_m2": -0.91, "asymmetry": 0.61, "isotope": "49Ti", "quadrupole_coupling_size_MHz": 5.41, "highest_NQR_line_MHz": 1.11}, "Ni": {"Vzz_1e21_V_per_m2": 1.13, "asymmetry": 0.19, "isotope": "61Ni", "quadrupole_coupling_size_MHz": 4.44, "highest_NQR_line_MHz": 2.23}, "Pd1": {"Vzz_1e21_V_per_m2": null}, "Pd2": {"Vzz_1e21_V_per_m2": null}, "Pd3": {"Vzz_1e21_V_per_m2": null}, "As1": {"Vzz_1e21_V_per_m2": 11.3, "asymmetry": 0.02, "Vzz_axis": "at 15° to its shortest bond (to Ni)", "isotope": "75As", "quadrupole_coupling_size_MHz": 85.3, "highest_NQR_line_MHz": 42.6}, "As2": {"Vzz_1e21_V_per_m2": 5.46, "asymmetry": 0.27, "Vzz_axis": "towards a neighbouring Pd", "isotope": "75As", "quadrupole_coupling_size_MHz": 41.1, "highest_NQR_line_MHz": 20.8}, "As3": {"Vzz_1e21_V_per_m2": 2.69, "asymmetry": 0.01, "Vzz_axis": "at 66° to its shortest bond (to Ni)", "isotope": "75As", "quadrupole_coupling_size_MHz": 20.2, "highest_NQR_line_MHz": 10.1}, "As4": {"Vzz_1e21_V_per_m2": 13.3, "asymmetry": 0.81, "Vzz_axis": "at 50° to its shortest bond (to Pd)", "isotope": "75As", "quadrupole_coupling_size_MHz": 100, "highest_NQR_line_MHz": 55.2}}}, "ground_state": {"method": "r²SCAN", "program": "our DFT code", "energy_above_hull_meV_per_atom": 18, "magnetic_order": "none"}, "notes_on_the_results": {"notes": ["In 10²¹ V/m², Vzz comes out as +3.69 (asymmetry 0.26) at Pd1, −4.78 (asymmetry 0.06) at Pd2 and −4.04 (asymmetry 0.40) at Pd3. That isn't given as a value, since it's what is left of large parts that cancel, on which our codes have disagreed.", "By Löwdin's projections, As1's p orbital along the axis of Vzz holds 1.22 electrons, and the two across it 1.32 each on average; As2's p orbital along the axis of Vzz holds 1.29 electrons, and the two across it 1.31 each on average; As4's p orbital along the axis of Vzz holds 1.15 electrons, and the two across it 1.29 each on average. These counts move charge from anions to cations, so they compare only between sites with like neighbours, and to about 0.03 electron. In our tests an imbalance of under 0.2 electron followed the gradient poorly.", "At Hf, Zr, Ti and Ni, a coarser mesh of k-points may change the gradient by up to a quarter, or by 0.04 × 10²¹ V/m² where it is small.", "Where the asymmetry is near 1, Vzz's sign and axis say little."]}, "run_times": {"this_property": ["Our DFT code, r²SCAN single point with electric field gradients, 2 runs (11 atoms): 45 s (480 k-points) and 2.3 min (1,008 k-points) on 16 vCPUs (Intel Xeon).", "Our DFT code, r²SCAN single point (11 atoms, 480 k-points): 92 s on 16 vCPUs (Intel Xeon).", "Together these used 73 vCPU-minutes."]}}